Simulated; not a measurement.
{"formula": "W2MoTe4Se2", "space_group": "P3m1", "property": "relaxed structure and formation energy", "method": {"name": "r²SCAN+rVV10", "program": "our DFT code", "known_error": "On layered crystals in our tests, it missed measured formation enthalpies by 0.08 eV per atom and volumes by 1.9% on average. Its competing phases and elements may have used any of our builds. Put on one zero, their energies agreed within 0.13 meV per atom in nine of ten, but about one magnetic run in fifty ended in another state."}, "notes": ["A learned potential took the relaxation's first steps, and DFT finished it. No distortion of lower symmetry was looked for, except any that an order of spins or orbitals brings, so the crystal may be unstable against one.", "The values with spin–orbit coupling rest on a further run, with no atom moved. All the others leave it out. In our tests on six compounds, our DFT code and VASP differed by 0.01 eV per atom on average in the coupling's effect on the formation energy.", "The hull is built from a list of measured and predicted phases of these elements, in the same method. Most of those were relaxed by a learned potential and then loosely by DFT, which in a few left the potential's cell as it was.", "In our tests the cohesive energies of 22 transition metals missed by 0.4 eV per atom on average, and a compound carries its elements' errors in proportion.", "A label such as W1 counts that element's sites, in the structure's order.", "The formation energy is relative to bcc W, bcc Mo, trigonal Te and trigonal Se.", "Its two gaps alone don't show whether spin–orbit coupling has inverted the bands.", "With spin–orbit coupling a gap in r²SCAN+rVV10 is usually too narrow, unless the bands are inverted, so it needn't be nearer the real one than the gap without."], "caution": "Some of these results are doubtful; see the notes after them.", "structure": {"cell": {"a": 3.451, "c": 21.481}, "sites": [["W", "1a", 0, 0, 0], ["W", "1b", "1/3", "2/3", 0.3173], ["Mo", "1a", 0, 0, 0.652], ["Te", "1a", 0, 0, 0.2319], ["Te", "1a", 0, 0, 0.4027], ["Te", "1b", "1/3", "2/3", 0.5668], ["Te", "1b", "1/3", "2/3", 0.7371], ["Se", "1b", "1/3", "2/3", 0.0752], ["Se", "1b", "1/3", "2/3", 0.9248]], "relaxed_in": "r²SCAN+rVV10", "before_relaxation": {"source": "a calculated one from the Alexandria database", "space_group": "P3m1", "cell": {"a": 3.472, "c": 22.752}, "sites": [["W", "1a", 0, 0, 0], ["W", "1b", "1/3", "2/3", 0.3189], ["Mo", "1a", 0, 0, 0.6502], ["Te", "1a", 0, 0, 0.2376], ["Te", "1a", 0, 0, 0.4004], ["Te", "1b", "1/3", "2/3", 0.5692], ["Te", "1b", "1/3", "2/3", 0.7311], ["Se", "1b", "1/3", "2/3", 0.0717], ["Se", "1b", "1/3", "2/3", 0.9284]]}}, "values": {"formation_energy_eV_per_atom": -0.294, "energy_above_hull_meV_per_atom": 51, "cohesive_energy_eV_per_atom": 4.54, "band_gap_eV": 0.49, "gap_is_direct": true, "least_direct_gap_eV": 0.49, "density_g_per_cm3": 8.48, "volume_Å3_per_atom": 24.62, "magnetic_order": "none", "formation_energy_with_spin_orbit_eV_per_atom": -0.272, "band_gap_with_spin_orbit_eV": 0.25, "least_direct_gap_with_spin_orbit_eV": 0.25, "dimensions_of_bonding": 2, "is_polar": true, "nearest_neighbours_Å": {"W–Se": 2.56, "Mo–Te": 2.7, "W–Te": 2.71}, "neighbours": {"W1": "6 Se (3 at 2.56 and 3 at 2.57 Å) and 6 W at 3.45 Å [WSe₆ trigonal prism]", "W2": "6 Te at 2.71 Å and 6 W at 3.45 Å [WTe₆ trigonal prism]", "Mo": "6 Te (3 at 2.70 and 3 at 2.71 Å) [MoTe₆ trigonal prism]", "Te1 and Te2": "3 W at 2.71 Å", "Te3 and Te4": "3 Mo at 2.70 to 2.71 Å", "Se1 and Se2": "3 W at 2.56 to 2.57 Å"}, "shortest_distances_of_other_pairs_Å": {"Mo–Mo": 3.45}, "lowest_mixture_of_other_formulas": [{"formula": "MoTe2", "space_group": "P6_3/mmc", "share_of_atoms": 0.333, "formation_energy_eV_per_atom": -0.306, "structure_is_from": "the Materials Project"}, {"formula": "WSe2", "space_group": "P6_3/mmc", "share_of_atoms": 0.333, "formation_energy_eV_per_atom": -0.614, "structure_is_from": "the Materials Project"}, {"formula": "WTe2", "space_group": "Pmn2_1", "share_of_atoms": 0.333, "formation_energy_eV_per_atom": -0.115, "structure_is_from": "the Materials Project"}], "energy_above_that_mixture_meV_per_atom": 51}, "notes_on_the_results": {"notes": ["With a gap as narrow as this crystal's, r²SCAN+rVV10 can put the wrong valley lowest, as it does in Ge.", "In a separate calculation of its elastic constants at 0 K, a strain lowered the structure's energy, so it came out mechanically unstable. These values are for it undistorted.", "Through its 6 Se, W1 shares edges with 6 W. Through its 6 Te, W2 shares edges with 6 W. Through its 6 Te, Mo shares edges with 6 Mo.", "The strongest bonds, judged by their lengths, form layers, and the shortest contact between those is Te–Se at 3.91 Å.", "No moments survive from a start with parallel spins.", "The band gap is direct, at H. The conduction bands are as low at K, to within 0.01 eV.", "In r²SCAN+rVV10, a gap as narrow as this crystal's is often half the real one, or less."]}, "run_times": {"relaxation_and_ground_state": ["The learned potential PET-MAD, first guess at the structure, which DFT may not use (9 atoms): 8 s on 4 vCPUs (AMD EPYC).", "Our DFT code, r²SCAN+rVV10 single point, 3 runs (9 atoms): from 11 s (98 k-points) to 22 s (288 k-points) on 4 vCPUs (AMD EPYC), summing to 47 s.", "Our DFT code, r²SCAN+rVV10 relaxation, 3 runs (9 atoms): from 8 s (144 k-points, 2 steps) to 13 s (144 k-points, 7 steps) on 16 vCPUs (AMD EPYC), summing to 30 s.", "Our DFT code, r²SCAN+rVV10 single point with band energies (9 atoms, 144 k-points, bands at 78 k-points): 13 s on 16 vCPUs (AMD EPYC).", "Our DFT code, r²SCAN+rVV10 single point with band energies (9 atoms, 144 k-points, bands at 10 k-points): 17 s on 4 vCPUs (AMD EPYC).", "Our DFT code, r²SCAN+rVV10+SOC single point with band energies, 2 runs (9 atoms, 98 k-points): 15 s (bands at 11 k-points) and 15 s (with a search for the band edges over many further k-points) on 16 vCPUs (AMD EPYC).", "Together these used 24 vCPU-minutes."]}}